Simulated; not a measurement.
{"formula": "KCoTiS3", "space_group": "P2_1/m", "property": "band gap", "method": {"name": "HSE06, without phonons or spin–orbit coupling", "program": "dft", "known_error": "In our tests on 44 magnetic insulators of 3d metals, HSE06 missed the measured gap, mostly an edge of absorption, by 0.7 eV on average, and was usually too wide."}, "notes": ["HSE06 can open a false gap in a magnetic chalcogenide, pnictide or intermetallic compound of V, Cr, Fe, Co or Ni that is really a metal, or make a real gap far too wide: in one of our tests three times the measured one.", "Coordinates of k are in the reciprocal axes of the conventional cell.", "The remaining notes are on the crystal's structure and ground state.", "r²SCAN's large moments can open a gap in a chalcogenide or pnictide of Fe, Co or Ni that is really a metal, as FeSe is, though a real gap may also be over twice as wide.", "r²SCAN can choose the wrong magnetic order, or give one to a crystal that really has none."], "values": {"band_gap_eV": 0.88, "gap_type": "indirect", "valence_top_at": "Γ", "conduction_bottom_at": "zone-boundary point k = (0, 0, 0.5)", "least_direct_gap_eV": 1.0, "least_direct_gap_at": "Γ"}, "structure": {"cell": {"a": 8.294, "b": 3.568, "c": 9.106, "beta": 113.16}, "sites": [["K", "2e", 0.2325, 0.25, 0.2504], ["Co", "2e", 0.0788, 0.25, 0.61], ["Ti", "2e", 0.6876, 0.25, 0.16], ["S", "2e", 0.1213, 0.25, 0.867], ["S", "2e", 0.528, 0.25, 0.8606], ["S", "2e", 0.7802, 0.25, 0.4473]], "relaxed_in": "r²SCAN", "starting_structure": "a calculated one from the Alexandria database"}, "ground_state": {"method": "r²SCAN", "program": "dft", "energy_above_hull_meV_per_atom": 0, "band_gap_eV": 0.37, "magnetic_order": "antiferromagnetic"}, "notes_on_the_results": {"notes": ["The remaining notes are on the crystal's structure and ground state.", "Against the structure on which the magnetic orders were first compared, the lowest one's relaxation shifts atoms by up to 0.09 Å."]}, "run_times": {"this_property": ["HSE06 single point with band energies, 2 runs (12 atoms, 48 k-points, bands at 6 k-points, spin-polarised): 2.1 to 2.6 min each on 16 vCPUs (Intel Xeon).", "PBEsol+U single point, 2 runs (12 atoms, 12 k-points, spin-polarised): 13 to 22 s each on 4 vCPUs (Intel Xeon).", "PBEsol+U search for the lowest filling of the orbitals (12 atoms, 12 k-points, spin-polarised, light settings): 75 s on 4 vCPUs (Intel Xeon).", "Together these used 84 vCPU-minutes."]}}